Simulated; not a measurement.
{"formula": "Nb2SiTe4", "space_group": "P2_1/c", "property": "point defect", "of": {"defect": "Nb vacancy", "site": ["Nb", "4e", 0.3536, 0.7124, 0.2501]}, "method": {"name": "r²SCAN+rVV10 supercell at one k-point, searched from several starting structures in PBEsol, corrected for its size, and set against HSE06's band edges", "program": "VASP 6.6.1, with our DFT code for the band edges and the permittivity, and pydefect 0.10.1 for the correction"}, "notes": ["Charges from +3 to −3 were calculated, in a supercell of 56 atoms whose images lie 10.2 Å apart. There, at one mean-value k-point, away from Γ, VASP relaxed 16 defect structures with PBEsol, and then, with r²SCAN+rVV10, the best at each charge that the defect held. A relaxation stops, often at its first step in the second functional, once it is predicted to gain under 4 meV more in the first or 8 meV in the second, and that gain is counted. One that runs out of steps may have up to 50 meV left. The size correction (after Kumagai and Oba) uses a static permittivity of 9 to 23 by axis, from our DFT code's perturbation theory with r²SCAN. That functional gives this crystal a direct gap of only 0.41 eV, so the permittivity is a rough one, from a coarse k-mesh that avoids the points of high symmetry. Of two sites it is on the one that is lowest at a charge of +1, by 0.01 eV in PBEsol. Its other charges were started only there, and on another site its levels may differ."], "caution": "Some of these results are doubtful; see the notes after them.", "structure": {"cell": {"a": 6.36, "b": 7.924, "c": 15.003, "beta": 106.88}, "sites": [["Nb", "4e", 0.1466, 0.0367, 0.2497], ["Nb", "4e", 0.3536, 0.7124, 0.2501], ["Si", "4e", 0.2499, 0.1255, 0.7503], ["Te", "4e", 0.0631, 0.2347, 0.881], ["Te", "4e", 0.1156, 0.733, 0.8808], ["Te", "4e", 0.3845, 0.5176, 0.6188], ["Te", "4e", 0.4362, 0.017, 0.6193]], "relaxed_in": "r²SCAN+rVV10", "starting_structure": "a calculated one from the Materials Project"}, "values": {"host_band_gap_eV": 0.38, "stable_charges": [0, -1], "transition_levels": [{"charges": "0/-1", "above_valence_band_eV": 0.04, "below_conduction_band_eV": 0.33, "kind": "shallow acceptor"}], "formation_energy_with_fermi_level_at_valence_band_top_eV": {"0": 1.4, "-1": 1.44, "-2": 1.93, "-3": 2.38}, "formation_energy_with_fermi_level_in_mid_gap_eV": 1.25, "growth_for_these_energies": {"favours_the_defect": "most", "chemical_potentials_from_elements_at_0_K_eV": {"Nb": -1.84}, "in_equilibrium_with": ["solid Si₂Te₃ from our own calculations", "solid NbTe₄ from the Materials Project"]}, "opposite_growth": {"chemical_potentials_from_elements_at_0_K_eV": {"Nb": -1.2}, "in_equilibrium_with": ["solid Nb₄SiTe₄ from the Materials Project"], "adds_to_formation_energy_eV": 0.64}}, "ground_state": {"method": "r²SCAN+rVV10", "program": "our DFT code", "energy_above_hull_meV_per_atom": 0, "magnetic_order": "none"}, "notes_on_the_results": {"notes": ["Aligned by the mean electrostatic potential, HSE06's valence-band top lies 0.13 eV below r²SCAN+rVV10's, and its conduction-band bottom 0.06 eV above r²SCAN+rVV10's, whose gap is 0.19 eV with the supercell's settings. These values leave out spin–orbit coupling, which hardly changes the ground state's gap. Unless it is said below, a deep level stays put while those edges move, so its depth changes by that edge's shift.", "The level (0/−1) is shallow: no deeper state of its hole was found by a search that began in PBEsol, and a hydrogen-like model with a calculated band mass of 0.81 free-electron masses binds it by roughly 0.044 eV.", "At a charge of −1, its 2 nearest Si (at first 2.76 to 2.83 Å away) move about 0.1 Å inwards, its 6 nearest Te (at first 2.83 to 2.95 Å away) move about 0.05 Å outwards, and its nearest Nb (at first 2.89 Å away) moves about 0.15 Å inwards.", "With the Fermi level at the valence-band top, the formation energy is 1.86 eV at a charge of +1. By these runs that charge is never stable, and in a larger cell the defect may not keep it.", "At a charge of −2 and −3, where it isn't stable, the last carriers may be the band's own, which only so small a cell holds near the defect.", "The remaining notes are on the crystal's structure and ground state.", "The ground state's band edges weren't searched for again with spin–orbit coupling, so its gap with that may be too wide.", "In r²SCAN+rVV10, a gap as narrow as this crystal's is often half the real one, or less."], "on_the_method": {"known_error": "This sort of defect wasn't checked systematically, but donors' levels deeper than 0.1 eV were 0.4 eV from measured ones on average, and anion vacancies' 0.6 eV; formation energies were 0.5 eV off for Schottky and Frenkel pairs, nearly all in halides, and a like calculation of neutral oxygen vacancies was 0.8 eV off."}}, "run_times": {"this_property": ["Our DFT code, r²SCAN single point (28 atoms, 18 k-points): 20 s on 4 vCPUs (AMD EPYC).", "Our DFT code, r²SCAN single point (28 atoms, 60 k-points): 23 s on 16 vCPUs (AMD EPYC).", "Our DFT code, r²SCAN single point with band energies, 2 runs (28 atoms, 36 k-points): 29 s (bands at 26 k-points) and 50 s (bands at 92 k-points) on 16 vCPUs (AMD EPYC).", "Our DFT code, HSE06 single point with band energies, 3 runs (28 atoms, 16 k-points): from 5.5 min (bands at 3 k-points) to 8.8 min (bands at 9 k-points) on 32 vCPUs (AMD EPYC), summing to 23 min.", "Our DFT code, HSE06 single point (28 atoms, 16 k-points): 3.8 min on 32 vCPUs (AMD EPYC).", "Our DFT code, r²SCAN single point with band energies (28 atoms, 30 k-points, bands at 4 k-points): 14 s on 16 vCPUs (AMD EPYC).", "Our DFT code, r²SCAN DFPT permittivity and Born charges with their ground state (28 atoms, 18 k-points): 17 min on 16 vCPUs (AMD EPYC).", "Our DFT code, r²SCAN DFPT Γ-point phonons with their ground state (28 atoms, 18 k-points): 2.8 h on 16 vCPUs (AMD EPYC).", "pydefect, finite-size charge corrections, 19 runs: 2 to 4 s each on 4 vCPUs, summing to 56 s.", "Its runs, timed or not, include those on the perfect crystal, and any on an element, but not those behind its hull of competing phases."]}}